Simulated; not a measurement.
{"series": "dissociative adsorption, as the face changes (reaction: SiH₄(g) → SiH₃* + H*; crystal: 4H-SiC; cover of the other sites: H)", "what_changes": "the face", "about": "These values are gathered from the members' own records, and the series may have further members that aren't given here. A pair of members is compared in the methods that have both. The methods disagree on it if two put it in opposite orders, each by more than any stated margin, and it's otherwise too close to tell if one is within that margin. Signs are counted likewise. A percentage is null where the mean size is within the margin. Agreement between methods doesn't show that they're right.", "quantities": [{"quantity": "the barrier from the lowest earlier minimum on the surface to the saddle, in eV", "methods_and_checks": ["Plane-wave PAW DFT on slabs in the DFT code, with no zero-point terms. A learned potential proposed the structures, r²SCAN+rVV10 converged them, and any other method is a single point on those. This sort of step missed our check against measurements. Against 3 measured activation energies of hydrides' and HCl's sticking on Si(001) and Ge(001), with zero-point terms added and the lowest of our mechanisms for each, r²SCAN+rVV10 was off by 0.33 eV on average (98% of their mean size), and too low in each. On the same structures the error was 0.26 eV (77%) in HSE06-D3(BJ), 0.21 eV (62%) in rev-vdW-DF2, 0.19 eV (57%) in RPBE. An apparent activation energy of sticking is only a rough measure of the saddle's energy from the gas. RPBE has no dispersion term, so can put a state that dispersion binds, as it does a large adsorbed molecule, far too high. The methods' agreement is therefore also counted without it."], "members": [{"member": "(000-1) with bilayer steps, at two neighbouring atoms of a step's edge (bare Si and bare Si)", "note": "Its own record lists a doubt.", "r²SCAN+rVV10": 0.04, "HSE06-D3(BJ)": 0.0, "rev-vdW-DF2": -0.07, "RPBE": 0.1, "ωB97M-V": 0.1}, {"member": "(000-1), at two neighbouring top atoms (bare C and bare C)", "note": "Its own record lists a doubt.", "r²SCAN+rVV10": 0.27, "HSE06-D3(BJ)": 0.26, "rev-vdW-DF2": 0.05, "RPBE": 0.32}, {"member": "(0001) with bilayer steps, at two neighbouring atoms of a step's edge (bare C and bare C)", "note": "Only a part of the step has a saddle."}, {"member": "(0001), at two neighbouring top atoms (bare Si and bare Si)", "note": "No path was found."}, {"member": "(11-20), at two bonded surface atoms (bare Si and bare C)", "note": "Its reaction energy is for the product in which SiH₃ goes to the Si atom and H to the C atom, and its other values are for a path on which SiH₃ goes to the C atom and H to the Si atom.", "r²SCAN+rVV10": 0.15, "HSE06-D3(BJ)": 0.09, "rev-vdW-DF2": 0.18, "RPBE": 0.21, "ωB97M-V": 0.17}], "agreement": {"margin": 0.03, "all methods but RPBE": {"on_each_member's_sign": {"agree": 2, "disagree": 1}, "on_each_pair's_order": {"agree": 2, "disagree": 1}}, "all methods": {"on_each_member's_sign": {"agree": 2, "disagree": 1}, "on_each_pair's_order": {"agree": 2, "disagree": 1}}, "HSE06-D3(BJ) against r²SCAN+rVV10": {"on_each_member's_sign": {"agree": 2, "disagree": 0, "too_close_to_tell": 1}, "on_each_pair's_order": {"agree": 3, "disagree": 0}, "mean_difference": -0.0367, "mean_absolute_difference_as_percent_of_the_mean_size": 23.9, "mean_absolute_difference_in_changes_between_members_as_percent_of_their_mean_size": 21.7}, "rev-vdW-DF2 against r²SCAN+rVV10": {"on_each_member's_sign": {"agree": 2, "disagree": 1}, "on_each_pair's_order": {"agree": 2, "disagree": 1}, "mean_difference": -0.1, "mean_absolute_difference_as_percent_of_the_mean_size": 78.3, "mean_absolute_difference_in_changes_between_members_as_percent_of_their_mean_size": 108.7}, "ωB97M-V against r²SCAN+rVV10": {"on_each_member's_sign": {"agree": 2, "disagree": 0}, "on_each_pair's_order": {"agree": 1, "disagree": 0}, "mean_difference": 0.04, "mean_absolute_difference_as_percent_of_the_mean_size": 42.1, "mean_absolute_difference_in_changes_between_members_as_percent_of_their_mean_size": 36.4}, "RPBE against r²SCAN+rVV10": {"on_each_member's_sign": {"agree": 3, "disagree": 0}, "on_each_pair's_order": {"agree": 3, "disagree": 0}, "mean_difference": 0.0567, "mean_absolute_difference_as_percent_of_the_mean_size": 37.0, "mean_absolute_difference_in_changes_between_members_as_percent_of_their_mean_size": 4.3}}}, {"quantity": "the largest rise on the whole way from the reactants to the products, any desorption included, in eV", "methods_and_checks": ["Plane-wave PAW DFT on slabs in the DFT code, with no zero-point terms. A learned potential proposed the structures, r²SCAN+rVV10 converged them, and any other method is a single point on those. This sort of step missed our check against measurements. Against 3 measured activation energies of hydrides' and HCl's sticking on Si(001) and Ge(001), with zero-point terms added and the lowest of our mechanisms for each, r²SCAN+rVV10 was off by 0.33 eV on average (98% of their mean size), and too low in each. On the same structures the error was 0.26 eV (77%) in HSE06-D3(BJ), 0.21 eV (62%) in rev-vdW-DF2, 0.19 eV (57%) in RPBE. An apparent activation energy of sticking is only a rough measure of the saddle's energy from the gas. RPBE has no dispersion term, so can put a state that dispersion binds, as it does a large adsorbed molecule, far too high. The methods' agreement is therefore also counted without it."], "members": [{"member": "(000-1) with bilayer steps, at two neighbouring atoms of a step's edge (bare Si and bare Si)", "note": "Its own record lists a doubt.", "r²SCAN+rVV10": 0.04, "HSE06-D3(BJ)": 0.0, "rev-vdW-DF2": 0.0, "RPBE": 0.18, "ωB97M-V": 0.1}, {"member": "(000-1), at two neighbouring top atoms (bare C and bare C)", "note": "Its own record lists a doubt.", "r²SCAN+rVV10": 0.27, "HSE06-D3(BJ)": 0.26, "rev-vdW-DF2": 0.05, "RPBE": 0.46}, {"member": "(0001) with bilayer steps, at two neighbouring atoms of a step's edge (bare C and bare C)", "note": "Its own record lists a doubt. The program warned of one of its states in rev-vdW-DF2 and RPBE.", "r²SCAN+rVV10": 0.23, "HSE06-D3(BJ)": 0.17, "rev-vdW-DF2": 0.17, "RPBE": 0.47}, {"member": "(0001), at two neighbouring top atoms (bare Si and bare Si)", "note": "No path was found."}, {"member": "(11-20), at two bonded surface atoms (bare Si and bare C)", "note": "Its reaction energy is for the product in which SiH₃ goes to the Si atom and H to the C atom, and its other values are for a path on which SiH₃ goes to the C atom and H to the Si atom.", "r²SCAN+rVV10": 0.15, "HSE06-D3(BJ)": 0.09, "rev-vdW-DF2": 0.18, "RPBE": 0.38, "ωB97M-V": 0.17}], "agreement": {"margin": 0.03, "all methods but RPBE": {"on_each_member's_sign": {"agree": 3, "disagree": 0, "too_close_to_tell": 1}, "on_each_pair's_order": {"agree": 3, "disagree": 2, "too_close_to_tell": 1}}, "all methods": {"on_each_member's_sign": {"agree": 3, "disagree": 0, "too_close_to_tell": 1}, "on_each_pair's_order": {"agree": 3, "disagree": 2, "too_close_to_tell": 1}}, "HSE06-D3(BJ) against r²SCAN+rVV10": {"on_each_member's_sign": {"agree": 3, "disagree": 0, "too_close_to_tell": 1}, "on_each_pair's_order": {"agree": 6, "disagree": 0}, "mean_difference": -0.0425, "mean_absolute_difference_as_percent_of_the_mean_size": 24.6, "mean_absolute_difference_in_changes_between_members_as_percent_of_their_mean_size": 22.1}, "rev-vdW-DF2 against r²SCAN+rVV10": {"on_each_member's_sign": {"agree": 3, "disagree": 0, "too_close_to_tell": 1}, "on_each_pair's_order": {"agree": 3, "disagree": 2, "too_close_to_tell": 1}, "mean_difference": -0.0725, "mean_absolute_difference_as_percent_of_the_mean_size": 50.7, "mean_absolute_difference_in_changes_between_members_as_percent_of_their_mean_size": 100.0}, "ωB97M-V against r²SCAN+rVV10": {"on_each_member's_sign": {"agree": 2, "disagree": 0}, "on_each_pair's_order": {"agree": 1, "disagree": 0}, "mean_difference": 0.04, "mean_absolute_difference_as_percent_of_the_mean_size": 42.1, "mean_absolute_difference_in_changes_between_members_as_percent_of_their_mean_size": 36.4}, "RPBE against r²SCAN+rVV10": {"on_each_member's_sign": {"agree": 4, "disagree": 0}, "on_each_pair's_order": {"agree": 5, "disagree": 0, "too_close_to_tell": 1}, "mean_difference": 0.2, "mean_absolute_difference_as_percent_of_the_mean_size": 115.9, "mean_absolute_difference_in_changes_between_members_as_percent_of_their_mean_size": 44.2}}}, {"quantity": "the saddle's energy from the gas, in eV", "methods_and_checks": ["Plane-wave PAW DFT on slabs in the DFT code, with no zero-point terms. A learned potential proposed the structures, r²SCAN+rVV10 converged them, and any other method is a single point on those. This sort of step missed our check against measurements. Against 3 measured activation energies of hydrides' and HCl's sticking on Si(001) and Ge(001), with zero-point terms added and the lowest of our mechanisms for each, r²SCAN+rVV10 was off by 0.33 eV on average (98% of their mean size), and too low in each. On the same structures the error was 0.26 eV (77%) in HSE06-D3(BJ), 0.21 eV (62%) in rev-vdW-DF2, 0.19 eV (57%) in RPBE. An apparent activation energy of sticking is only a rough measure of the saddle's energy from the gas. RPBE has no dispersion term, so can put a state that dispersion binds, as it does a large adsorbed molecule, far too high. The methods' agreement is therefore also counted without it."], "members": [{"member": "(000-1) with bilayer steps, at two neighbouring atoms of a step's edge (bare Si and bare Si)", "note": "Its own record lists a doubt. The program warned of one of its states in RPBE.", "r²SCAN+rVV10": -0.21, "HSE06-D3(BJ)": -0.37, "rev-vdW-DF2": -0.34, "RPBE": 0.18, "ωB97M-V": -0.18}, {"member": "(000-1), at two neighbouring top atoms (bare C and bare C)", "note": "Its own record lists a doubt.", "r²SCAN+rVV10": 0.01, "HSE06-D3(BJ)": -0.12, "rev-vdW-DF2": -0.21, "RPBE": 0.46}, {"member": "(0001) with bilayer steps, at two neighbouring atoms of a step's edge (bare C and bare C)", "note": "Only a part of the step has a saddle."}, {"member": "(0001), at two neighbouring top atoms (bare Si and bare Si)", "note": "No path was found."}, {"member": "(11-20), at two bonded surface atoms (bare Si and bare C)", "note": "Its reaction energy is for the product in which SiH₃ goes to the Si atom and H to the C atom, and its other values are for a path on which SiH₃ goes to the C atom and H to the Si atom.", "r²SCAN+rVV10": -0.24, "HSE06-D3(BJ)": -0.44, "rev-vdW-DF2": -0.17, "RPBE": 0.38, "ωB97M-V": -0.27}], "agreement": {"margin": 0.03, "all methods but RPBE": {"on_each_member's_sign": {"agree": 2, "disagree": 0, "too_close_to_tell": 1}, "on_each_pair's_order": {"agree": 1, "disagree": 2}}, "all methods": {"on_each_member's_sign": {"agree": 0, "disagree": 3}, "on_each_pair's_order": {"agree": 1, "disagree": 2}}, "HSE06-D3(BJ) against r²SCAN+rVV10": {"on_each_member's_sign": {"agree": 2, "disagree": 0, "too_close_to_tell": 1}, "on_each_pair's_order": {"agree": 2, "disagree": 0, "too_close_to_tell": 1}, "mean_difference": -0.163, "mean_absolute_difference_as_percent_of_the_mean_size": 106.5, "mean_absolute_difference_in_changes_between_members_as_percent_of_their_mean_size": 28.0}, "rev-vdW-DF2 against r²SCAN+rVV10": {"on_each_member's_sign": {"agree": 2, "disagree": 0, "too_close_to_tell": 1}, "on_each_pair's_order": {"agree": 1, "disagree": 1, "too_close_to_tell": 1}, "mean_difference": -0.0933, "mean_absolute_difference_as_percent_of_the_mean_size": 91.3, "mean_absolute_difference_in_changes_between_members_as_percent_of_their_mean_size": 116.0}, "ωB97M-V against r²SCAN+rVV10": {"on_each_member's_sign": {"agree": 2, "disagree": 0}, "on_each_pair's_order": {"agree": 0, "disagree": 0, "too_close_to_tell": 1}, "mean_difference": 0.0, "mean_absolute_difference_as_percent_of_the_mean_size": 13.3, "mean_absolute_difference_in_changes_between_members_as_percent_of_their_mean_size": null}, "RPBE against r²SCAN+rVV10": {"on_each_member's_sign": {"agree": 0, "disagree": 2, "too_close_to_tell": 1}, "on_each_pair's_order": {"agree": 2, "disagree": 0, "too_close_to_tell": 1}, "mean_difference": 0.487, "mean_absolute_difference_as_percent_of_the_mean_size": 317.4, "mean_absolute_difference_in_changes_between_members_as_percent_of_their_mean_size": 92.0}}}, {"quantity": "the adsorption energy, in eV", "methods_and_checks": ["Plane-wave PAW DFT on slabs in the DFT code, with no zero-point terms. A learned potential proposed the structures, r²SCAN+rVV10 converged them, and any other method is a single point on those. This sort of step missed our check against measurements. Against 3 measured activation energies of hydrides' and HCl's sticking on Si(001) and Ge(001), with zero-point terms added and the lowest of our mechanisms for each, r²SCAN+rVV10 was off by 0.33 eV on average (98% of their mean size), and too low in each. On the same structures the error was 0.26 eV (77%) in HSE06-D3(BJ), 0.21 eV (62%) in rev-vdW-DF2, 0.19 eV (57%) in RPBE. An apparent activation energy of sticking is only a rough measure of the saddle's energy from the gas. RPBE has no dispersion term, so can put a state that dispersion binds, as it does a large adsorbed molecule, far too high. The methods' agreement is therefore also counted without it."], "members": [{"member": "(000-1) with bilayer steps, at two neighbouring atoms of a step's edge (bare Si and bare Si)", "note": "Its own record lists a doubt. The program warned of one of its states in RPBE.", "r²SCAN+rVV10": -0.25, "HSE06-D3(BJ)": -0.37, "rev-vdW-DF2": -0.27, "RPBE": 0.08, "ωB97M-V": -0.28}, {"member": "(000-1), at two neighbouring top atoms (bare C and bare C)", "note": "Its own record lists a doubt.", "r²SCAN+rVV10": -0.26, "HSE06-D3(BJ)": -0.37, "rev-vdW-DF2": -0.26, "RPBE": 0.14}, {"member": "(0001) with bilayer steps, at two neighbouring atoms of a step's edge (bare C and bare C)", "note": "Its own record lists a doubt.", "r²SCAN+rVV10": -0.21, "HSE06-D3(BJ)": -0.31, "rev-vdW-DF2": -0.22, "RPBE": 0.11}, {"member": "(11-20), at two bonded surface atoms (bare Si and bare C)", "note": "Its reaction energy is for the product in which SiH₃ goes to the Si atom and H to the C atom, and its other values are for a path on which SiH₃ goes to the C atom and H to the Si atom.", "r²SCAN+rVV10": -0.39, "HSE06-D3(BJ)": -0.53, "rev-vdW-DF2": -0.35, "RPBE": 0.16, "ωB97M-V": -0.44}], "agreement": {"margin": 0.03, "all methods but RPBE": {"on_each_member's_sign": {"agree": 4, "disagree": 0}, "on_each_pair's_order": {"agree": 5, "disagree": 0, "too_close_to_tell": 1}}, "all methods": {"on_each_member's_sign": {"agree": 0, "disagree": 4}, "on_each_pair's_order": {"agree": 0, "disagree": 2, "too_close_to_tell": 4}}, "HSE06-D3(BJ) against r²SCAN+rVV10": {"on_each_member's_sign": {"agree": 4, "disagree": 0}, "on_each_pair's_order": {"agree": 5, "disagree": 0, "too_close_to_tell": 1}, "mean_difference": -0.117, "mean_absolute_difference_as_percent_of_the_mean_size": 42.3, "mean_absolute_difference_in_changes_between_members_as_percent_of_their_mean_size": 23.6}, "rev-vdW-DF2 against r²SCAN+rVV10": {"on_each_member's_sign": {"agree": 4, "disagree": 0}, "on_each_pair's_order": {"agree": 5, "disagree": 0, "too_close_to_tell": 1}, "mean_difference": 0.0025, "mean_absolute_difference_as_percent_of_the_mean_size": 6.3, "mean_absolute_difference_in_changes_between_members_as_percent_of_their_mean_size": 34.5}, "ωB97M-V against r²SCAN+rVV10": {"on_each_member's_sign": {"agree": 2, "disagree": 0}, "on_each_pair's_order": {"agree": 1, "disagree": 0}, "mean_difference": -0.04, "mean_absolute_difference_as_percent_of_the_mean_size": 12.5, "mean_absolute_difference_in_changes_between_members_as_percent_of_their_mean_size": 14.3}, "RPBE against r²SCAN+rVV10": {"on_each_member's_sign": {"agree": 0, "disagree": 4}, "on_each_pair's_order": {"agree": 0, "disagree": 2, "too_close_to_tell": 4}, "mean_difference": 0.4, "mean_absolute_difference_as_percent_of_the_mean_size": 144.1, "mean_absolute_difference_in_changes_between_members_as_percent_of_their_mean_size": 138.2}}}, {"quantity": "the reaction energy, in eV", "methods_and_checks": ["Plane-wave PAW DFT on slabs in the DFT code, with no zero-point terms. A learned potential proposed the structures, r²SCAN+rVV10 converged them, and any other method is a single point on those. This sort of step missed our check against measurements. Against 3 measured activation energies of hydrides' and HCl's sticking on Si(001) and Ge(001), with zero-point terms added and the lowest of our mechanisms for each, r²SCAN+rVV10 was off by 0.33 eV on average (98% of their mean size), and too low in each. On the same structures the error was 0.26 eV (77%) in HSE06-D3(BJ), 0.21 eV (62%) in rev-vdW-DF2, 0.19 eV (57%) in RPBE. An apparent activation energy of sticking is only a rough measure of the saddle's energy from the gas. RPBE has no dispersion term, so can put a state that dispersion binds, as it does a large adsorbed molecule, far too high. The methods' agreement is therefore also counted without it."], "members": [{"member": "(000-1) with bilayer steps, at two neighbouring atoms of a step's edge (bare Si and bare Si)", "note": "Its own record lists a doubt. The program warned of one of its states in RPBE.", "r²SCAN+rVV10": -2.93, "HSE06-D3(BJ)": -3.28, "rev-vdW-DF2": -2.94, "RPBE": -2.3, "ωB97M-V": -3.39}, {"member": "(000-1), at two neighbouring top atoms (bare C and bare C)", "note": "Its own record lists a doubt.", "r²SCAN+rVV10": -4.32, "HSE06-D3(BJ)": -4.7, "rev-vdW-DF2": -4.37, "RPBE": -3.65}, {"member": "(0001) with bilayer steps, at two neighbouring atoms of a step's edge (bare C and bare C)", "note": "Its own record lists a doubt.", "r²SCAN+rVV10": -3.78, "HSE06-D3(BJ)": -4.21, "rev-vdW-DF2": -3.86, "RPBE": -3.08}, {"member": "(0001), at two neighbouring top atoms (bare Si and bare Si)", "note": "Its own record lists a doubt.", "r²SCAN+rVV10": -3.0, "HSE06-D3(BJ)": -3.36, "rev-vdW-DF2": -3.02, "RPBE": -2.37, "ωB97M-V": -3.46}, {"member": "(11-20), at two bonded surface atoms (bare Si and bare C)", "note": "Its reaction energy is for the product in which SiH₃ goes to the Si atom and H to the C atom, and its other values are for a path on which SiH₃ goes to the C atom and H to the Si atom.", "r²SCAN+rVV10": -2.88, "HSE06-D3(BJ)": -3.12, "rev-vdW-DF2": -2.73, "RPBE": -2.14, "ωB97M-V": -2.94}], "agreement": {"margin": 0.03, "all methods but RPBE": {"on_each_member's_sign": {"agree": 5, "disagree": 0}, "on_each_pair's_order": {"agree": 10, "disagree": 0}}, "all methods": {"on_each_member's_sign": {"agree": 5, "disagree": 0}, "on_each_pair's_order": {"agree": 10, "disagree": 0}}, "HSE06-D3(BJ) against r²SCAN+rVV10": {"on_each_member's_sign": {"agree": 5, "disagree": 0}, "on_each_pair's_order": {"agree": 10, "disagree": 0}, "mean_difference": -0.352, "mean_absolute_difference_as_percent_of_the_mean_size": 10.4, "mean_absolute_difference_in_changes_between_members_as_percent_of_their_mean_size": 11.0}, "rev-vdW-DF2 against r²SCAN+rVV10": {"on_each_member's_sign": {"agree": 5, "disagree": 0}, "on_each_pair's_order": {"agree": 10, "disagree": 0}, "mean_difference": -0.002, "mean_absolute_difference_as_percent_of_the_mean_size": 1.8, "mean_absolute_difference_in_changes_between_members_as_percent_of_their_mean_size": 13.4}, "ωB97M-V against r²SCAN+rVV10": {"on_each_member's_sign": {"agree": 3, "disagree": 0}, "on_each_pair's_order": {"agree": 3, "disagree": 0}, "mean_difference": -0.327, "mean_absolute_difference_as_percent_of_the_mean_size": 11.1, "mean_absolute_difference_in_changes_between_members_as_percent_of_their_mean_size": 333.3}, "RPBE against r²SCAN+rVV10": {"on_each_member's_sign": {"agree": 5, "disagree": 0}, "on_each_pair's_order": {"agree": 10, "disagree": 0}, "mean_difference": 0.674, "mean_absolute_difference_as_percent_of_the_mean_size": 19.9, "mean_absolute_difference_in_changes_between_members_as_percent_of_their_mean_size": 7.8}}}]}